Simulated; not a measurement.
{"formula": "Zr2SeS3", "space_group": "C2/m", "property": "point defect", "of": {"defect": "Nb on Zr's site", "site": ["Zr", "4i", 0.2457, 0, 0.1206]}, "method": {"name": "r²SCAN+rVV10 supercell at one k-point, searched from several starting structures in PBEsol, corrected for its size, and set against HSE06's band edges", "program": "VASP 6.6.1, with our DFT code for the band edges and the permittivity, and pydefect 0.10.1 for the correction"}, "notes": ["Charges from +1 to −3 were calculated, in a supercell of 48 atoms whose images lie 9.8 Å apart. There, at one mean-value k-point, away from Γ, VASP relaxed 21 defect structures with PBEsol, and then, with r²SCAN+rVV10, the best at each charge that the defect held. A relaxation stops, often at its first step in the second functional, once it is predicted to gain under 4 meV more in the first or 8 meV in the second, and that gain is counted. One that runs out of steps may have up to 50 meV left. The size correction (after Kumagai and Oba) uses a static permittivity of 5 to 46 by axis. Of two sites it is on the one that is lowest at a charge of +1, by 0.07 eV in PBEsol. Its other charges were started only there, and on another site its levels may differ.", "Where Nb has a partly filled d or f shell, its levels are less sure, since r²SCAN misplaces such a shell."], "caution": "The crystal's structure or ground state is in some doubt; see the notes after the results.", "structure": {"cell": {"a": 16.075, "b": 3.707, "c": 12.832, "beta": 130.54}, "sites": [["Zr", "4i", 0.2457, 0, 0.1206], ["Zr", "4i", 0.2528, 0, 0.626], ["Se", "4i", 0.1209, 0, 0.6865], ["S", "4i", 0.1314, 0, 0.1949], ["S", "4i", 0.3677, 0, 0.0549], ["S", "4i", 0.3662, 0, 0.5518]], "relaxed_in": "r²SCAN+rVV10", "starting_structure": "a calculated one from the Alexandria database"}, "values": {"host_band_gap_eV": 1.34, "stable_charges": [1, 0, -1], "transition_levels": [{"charges": "+1/0", "above_valence_band_eV": 0.92, "below_conduction_band_eV": 0.42}, {"charges": "0/-1", "above_valence_band_eV": 1.17, "below_conduction_band_eV": 0.17}], "formation_energy_with_fermi_level_at_valence_band_top_eV": {"+1": -0.15, "0": 0.77, "-1": 1.94, "-2": 3.31}, "formation_energy_with_fermi_level_in_mid_gap_eV": 0.52, "growth_for_these_energies": {"favours_the_defect": "most", "chemical_potentials_from_elements_at_0_K_eV": {"Nb": -2.57, "Zr": -4.17}, "in_equilibrium_with": ["the phases into which the crystal would decompose, in its place", "solid ZrS₂ from the Materials Project", "solid ZrSe₂ from the Materials Project", "solid ZrNb₄S₈ (structure by analogy)", "solid ZrSe₂S from OQMD"]}, "unpaired_electrons": {"+1": 0, "0": 1, "-1": 2}, "capture_of_a_carrier": {"charge_before": 0, "captures": "hole", "zero_phonon_line_eV": 0.92, "relaxation_energy_eV": 0.28, "mean_phonon_energy_meV": 29, "huang_rhys_factor": 9.5, "classical_barrier_to_nonradiative_capture_eV": 0.38, "emission_peak_if_radiative_eV": 0.64, "emission_width_at_300_K_eV": 0.3}}, "ground_state": {"method": "r²SCAN+rVV10", "program": "our DFT code", "energy_above_hull_meV_per_atom": 10, "magnetic_order": "none"}, "notes_on_the_results": {"notes": ["Aligned by the mean electrostatic potential, HSE06's valence-band top lies 0.24 eV below r²SCAN+rVV10's, and its conduction-band bottom 0.18 eV above r²SCAN+rVV10's, whose gap is 0.92 eV with the supercell's settings. Unless it is said below, a deep level stays put while those edges move, so its depth changes by that edge's shift.", "At a charge of +1, it has 4 S at 2.44 to 2.55 Å and 2 Se at 2.61 Å, where Zr had 4 S at 2.55 to 2.59 Å and 2 Se at 2.69 Å. At a charge of 0, with one unpaired electron and 67% of the atoms' spin on one Nb, it has 4 S at 2.49 to 2.53 Å and 2 Se at 2.63 Å, where Zr had 4 S at 2.55 to 2.59 Å and 2 Se at 2.69 Å. At a charge of −1, with two unpaired electrons and 64% of the atoms' spin on one Nb, it has 4 S at 2.53 to 2.57 Å and 2 Se at 2.65 to 2.68 Å, where Zr had 4 S at 2.55 to 2.59 Å and 2 Se at 2.69 Å.", "These energies put the crystal 10 meV per atom above its competing phases of other formulas, which is within the functional's error, so it is taken as level with them, which narrows the chemical potentials' range or fixes them.", "At a charge of 0 the defect can capture a hole from the valence-band top, which frees 0.92 eV. The atoms then move, by 1.9 amu^½ Å in mass-weighted distance, and give 0.28 eV to phonons, so the emission peaks at 0.64 eV. Of that relaxation, 0.13 eV is the correction for the cell's size, mostly for the ions' polarisation beyond it. The motion and its forces are only those within the cell. By the forces that set off that motion, the phonons' mean energy is 29 meV, and so the Huang–Rhys factor is 9.5. That makes the band 0.21 eV wide at half its height in the cold, and 0.30 eV at 300 K. The two states' parabolas cross 0.38 eV up, which is the classical barrier to capture without light. Any error in HSE06's gap passes into these energies. Stiff modes rule the phonons' mean energy, so the Huang–Rhys factor is a lower bound. In our tests in GaN, this method's emission peaks were 0.15 to 0.9 eV too low.", "With the Fermi level less than 0.15 eV above the valence-band top its energy is below zero, so it would form until it had pushed the Fermi level back.", "At a charge of −2, where it isn't stable, the last carriers may be the band's own, which only so small a cell holds near the defect. The level (0/−1) lies inside r²SCAN's own conduction band, and would leave the gap if it moved with that edge to HSE06's. Each charge's spin was chosen at a k-point that splits degenerate levels, and in PBEsol unless another came close there, so a higher one may be the true one. Only the nearest neighbours are listed, so longer bonds may be left out.", "The remaining notes are on the crystal's structure and ground state.", "At its size, the gap in r²SCAN+rVV10 is typically 20 to 40% too narrow, by our tests, and can be under half the real one."], "on_the_method": {"known_error": "Twenty donors' levels were 0.15 eV from measured ones on average, but the seven deeper than 0.1 eV were 0.4 off and the worst 1.4; formation energies were 0.5 eV off for Schottky and Frenkel pairs, nearly all in halides, and a like calculation of neutral oxygen vacancies was 0.8 eV off."}}, "run_times": {"this_property": ["Our DFT code, r²SCAN single point, 2 runs (12 atoms): 14 s (36 k-points) and 24 s (135 k-points) on 4 vCPUs (AMD EPYC).", "Our DFT code, r²SCAN single point with band energies, 2 runs (12 atoms, 80 k-points): 9 s (bands at 69 k-points) and 15 s (bands at 157 k-points) on 16 vCPUs (AMD EPYC).", "Our DFT code, HSE06 single point with band energies (12 atoms, 60 k-points, bands at 4 k-points): 2.8 min on 16 vCPUs (AMD EPYC).", "Our DFT code, r²SCAN single point with band energies (12 atoms, 81 k-points, bands at 4 k-points): 12 s on 4 vCPUs (AMD EPYC).", "Our DFT code, r²SCAN DFPT Γ-point phonons, permittivity and Born charges with their ground state (12 atoms, 80 k-points, 320-point k-mesh for the density and further k-points of its own for the field's response): 2.5 min on 16 vCPUs (AMD EPYC).", "pydefect, finite-size charge corrections, 30 runs: 2 to 4 s each on 4 vCPUs (AMD EPYC), summing to 84 s.", "Its runs, timed or not, include those on the perfect crystal, and any on an element, but not those behind its hull of competing phases."]}}